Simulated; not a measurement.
{"formula": "Ba4NpZr3O12", "space_group": "Im-3m", "property": "relaxed structure and formation energy", "method": {"name": "r²SCAN", "program": "dft", "known_error": "On compounds of Pa to Cm in our tests, with or without rVV10, it missed over 50 measured formation enthalpies by 0.07 to 0.08 eV per atom and 147 volumes by 2.2% on average."}, "notes": ["A learned potential took the relaxation's first steps, and DFT finished it. No distortion of lower symmetry was looked for, except any that an order of spins or orbitals brings, so the crystal may be unstable against one.", "The values with spin–orbit coupling rest on a further run, with no atom moved and the spins started along c. All the others leave it out. With Pa to Cm we haven't tested the coupling's effect on the formation energy against measurement, and it can differ much between functionals and between programs.", "The hull is built from a list of measured and predicted phases of these elements, in the same method. Most of those were relaxed by a learned potential and then loosely by DFT, which in a few left the potential's cell as it was.", "In our tests the cohesive energies of 22 transition metals missed by 0.4 eV per atom on average, and a compound carries its elements' errors in proportion.", "In our tests the cohesive energies of Th to Cm missed by up to 1 eV per atom.", "A label such as O1 counts that element's sites, in the structure's order.", "The formation energy is relative to bcc Ba, α-Np, ω-Zr (lower in r²SCAN than its usual form) and O₂ molecules.", "Our list of phases has no other structure of this formula, so none was compared.", "A partly filled 5f shell has several states in r²SCAN, and a calculation can end in one that is up to 0.1 eV per atom above the lowest, with another gap and another ranking of the magnetic orders.", "The moments on neptunium are the spins alone, without the orbital moment, which opposes the spin and is usually as large or larger. The real moments on neptunium, and their order, may be quite different, or they may vanish.", "Neptunium has no stable isotope, so this crystal is radioactive.", "With spin–orbit coupling a gap in r²SCAN is usually too narrow, so it needn't be nearer the real one than the gap without.", "r²SCAN can choose the wrong magnetic order, or give one to a crystal that really has none."], "caution": "Some of these results are doubtful; see the notes after them.", "structure": {"cell": {"a": 8.525}, "sites": [["Ba", "8c", 0.25, 0.25, 0.25], ["Np", "2a", 0, 0, 0], ["Zr", "6b", 0, 0.5, 0.5], ["O", "12d", 0.25, 0, 0.5], ["O", "12e", 0.2577, 0, 0]], "relaxed_in": "r²SCAN", "before_relaxation": {"source": "a calculated one from the Alexandria database", "space_group": "Im-3m", "cell": {"a": 8.6}, "sites": [["Ba", "8c", 0.25, 0.25, 0.25], ["Np", "2a", 0, 0, 0], ["Zr", "6b", 0, 0.5, 0.5], ["O", "12d", 0.25, 0, 0.5], ["O", "12e", 0.2554, 0, 0]]}}, "values": {"formation_energy_eV_per_atom": -3.534, "energy_above_hull_meV_per_atom": 21, "cohesive_energy_eV_per_atom": 6.72, "band_gap_eV": 1.68, "density_g_per_cm3": 6.71, "volume_Å3_per_atom": 15.49, "magnetic_order": "antiferromagnetic", "kind_of_order_is_decided_in_this_method": false, "net_moment_μB_per_formula_unit": 0.0, "formation_energy_with_spin_orbit_eV_per_atom": -3.536, "band_gap_with_spin_orbit_eV": 1.48, "dimensions_of_bonding": 3, "is_polar": false, "nearest_neighbours_Å": {"Zr–O": 2.07, "Np–O": 2.2, "Ba–O": 3.01}, "neighbours": {"Ba": "12 O at 3.01 Å [BaO₁₂ cuboctahedron]", "Np": "6 O at 2.20 Å [NpO₆ octahedron]", "Zr": "6 O (2 at 2.07 and 4 at 2.13 Å) [ZrO₆ octahedron]", "O1": "2 Zr at 2.13 Å (180° apart) and 4 Ba at 3.01 Å", "O2": "1 Zr at 2.07 Å, 1 Np at 2.20 Å and 4 Ba at 3.01 Å"}, "shortest_distances_of_other_pairs_Å": {"Ba–Np": 3.69, "Ba–Zr": 3.69}, "lowest_mixture_of_other_formulas": [{"formula": "BaZrO3", "space_group": "Pm-3m", "share_of_atoms": 0.75, "formation_energy_eV_per_atom": -3.596, "structure_is_from": "the Materials Project"}, {"formula": "BaNpO3", "space_group": "Pnma", "share_of_atoms": 0.25, "formation_energy_eV_per_atom": -3.433, "structure_is_by_analogy": true}], "energy_above_that_mixture_meV_per_atom": 21}, "notes_on_the_results": {"notes": ["Through its 12 O, Ba shares faces with 6 Ba, 2 Np and 6 Zr, and corners with 12 Ba. Through its 6 O, Np shares faces with 8 Ba, and corners with 6 Zr. Through its 6 O, Zr shares faces with 8 Ba, and corners with 2 Np and 4 Zr (Zr–O–Zr 180°).", "The magnetic order is undecided, since the states that were compared may fill their orbitals differently.", "Against the structure on which the magnetic orders were first compared, the lowest one's relaxation strains the crystal by up to 1.5%.", "Whether the band gap is direct is left open, since the calculated cell, of 40 atoms, is nearly 8 copies of a smaller one, whose bands it folds together. r²SCAN puts the filled 5f levels of neptunium too high and the empty ones too low, so the real gap may be much wider than r²SCAN's, as it was by 1.5 to 2 eV in our tests of three dioxides.", "Its band edges weren't searched for again with spin–orbit coupling, so its gap with that may be too wide."]}, "run_times": {"relaxation_and_ground_state": ["The learned potential PET-OMat, first guess at the structure, which DFT may not use (20 atoms): 7 s on 4 vCPUs (Intel Xeon).", "r²SCAN single point, 18 runs (20 atoms): from 17 s (4×4×4 k-mesh, light settings) to 74 s (32 k-points, spin-polarised, light settings) on 4 vCPUs (Intel Xeon), summing to 14 min.", "r²SCAN single point, 19 runs (spin-polarised): from 12 s (40 atoms, 20 k-points, light settings) to 5.2 min (40 atoms, 75 k-points) on 16 vCPUs, summing to 19 min.", "r²SCAN relaxation, 8 runs (spin-polarised): from 21 s (20 atoms, 4×4×4 k-mesh, 2 steps) to 7.2 min (40 atoms, 18 k-points, 6 steps) on 16 vCPUs (Intel Xeon), summing to 23 min.", "r²SCAN relaxation (40 atoms, 75 k-points, spin-polarised, 5 steps): 7.0 min on 32 vCPUs (Intel Xeon).", "r²SCAN single point with band energies, 3 runs (40 atoms, spin-polarised): from 74 s (12 k-points, bands at 11 k-points) to 5.7 min (60 k-points, bands at 61 k-points) on 16 vCPUs (Intel Xeon), summing to 10 min.", "r²SCAN+SOC single point with band energies (40 atoms, 12 k-points, bands at 11 k-points): 16 min on 16 vCPUs (Intel Xeon).", "Together these used 23 vCPU-hours."]}}